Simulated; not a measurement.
{"formula": "K2TlPbCl6", "space_group": "P2_1/c", "property": "relaxed structure and formation energy", "method": {"name": "r²SCAN+rVV10", "program": "dft", "known_error": "On compounds with a large volume per atom in our tests, it missed measured formation enthalpies by 0.06 eV per atom and volumes by 1.7% on average. Its competing phases and elements may have used any of our builds. Put on one zero, their energies agreed within 0.13 meV per atom in nine of ten, but about one magnetic run in fifty ended in another state."}, "notes": ["A learned potential took the relaxation's first steps, and DFT finished it. No distortion of lower symmetry was looked for, except any that an order of spins or orbitals brings, so the crystal may be unstable against one.", "The values with spin–orbit coupling rest on a further run, with no atom moved and the spins started along c. All the others leave it out. In our tests on four compounds of Pb, formation energies lay 0.12 eV per atom below measured enthalpies on average without the coupling, and 0.03 below with it.", "The hull is built from a list of measured and predicted phases of these elements, in the same method. Most of those were relaxed by a learned potential and then loosely by DFT, which in a few left the potential's cell as it was.", "Without spin–orbit coupling, which lowers free atoms of Tl, Pb, Bi and Po, the cohesive energy is too high.", "A label such as Cl1 counts that element's sites, in the structure's order.", "The formation energy is relative to bcc K, hcp Tl, fcc Pb and Cl₂ molecules.", "Our list of phases has no other structure of this formula, so none was compared.", "Without a U, r²SCAN+rVV10 can turn an insulating oxide or halide with moments into a metal.", "r²SCAN+rVV10 can give a metal moments that are too large, or that the real one lacks, and can choose the wrong order."], "values": {"formation_energy_eV_per_atom": -1.624, "energy_above_hull_meV_per_atom": 75, "cohesive_energy_eV_per_atom": 3.14, "band_gap_eV": 0.0, "states_at_fermi_level_per_eV_per_atom": null, "unenhanced_sommerfeld_coefficient_mJ_per_K2_per_mol_of_atoms": null, "density_g_per_cm3": 3.88, "volume_Å3_per_atom": 30.03, "magnetic_order": "antiferromagnetic", "kind_of_order_is_decided_in_this_method": true, "net_moment_μB_per_formula_unit": 0.0, "formation_energy_with_spin_orbit_eV_per_atom": -1.58, "band_gap_with_spin_orbit_eV": 0.0, "states_at_fermi_level_with_spin_orbit_per_eV_per_atom": null, "dimensions_of_bonding": 3, "is_polar": false, "nearest_neighbours_Å": {"Tl–Cl": 2.82, "Pb–Cl": 2.83, "K–Cl": 3.11}, "neighbours": {"K": "8 Cl at 3.11 to 3.79 Å [1 more Cl at 4.40 Å]", "Tl": "6 Cl (4 at 2.82 and 2 at 2.84 Å) [TlCl₆ octahedron]", "Pb": "6 Cl (4 at 2.83 and 2 at 2.84 Å) [PbCl₆ octahedron]", "Cl1": "1 Pb at 2.83 Å, 1 Tl at 2.84 Å and 3 K (1 at 3.14, 1 at 3.33 and 1 at 3.71 Å)", "Cl2": "1 Tl at 2.82 Å, 1 Pb at 2.84 Å and 3 K (1 at 3.15, 1 at 3.32 and 1 at 3.79 Å)", "Cl3": "1 Tl at 2.82 Å, 1 Pb at 2.83 Å and 2 K at 3.11 and 3.13 Å"}, "lowest_mixture_of_other_formulas": [{"formula": "K3TlCl6", "space_group": "P2_1/c", "share_of_atoms": 0.5, "formation_energy_eV_per_atom": -1.805, "structure_is_by_analogy": true}, {"formula": "KPb2Cl5", "space_group": "P2_1/c", "share_of_atoms": 0.4, "formation_energy_eV_per_atom": -1.688, "structure_is_from": "the Materials Project"}, {"formula": "TlCl", "space_group": "Pm-3m", "share_of_atoms": 0.1, "formation_energy_eV_per_atom": -1.214, "structure_is_from": "the Materials Project"}], "energy_above_that_mixture_meV_per_atom": 75}, "structure": {"cell": {"a": 7.21, "b": 7.876, "c": 12.723, "beta": 123.77}, "sites": [["K", "4e", 0.2135, 0.0889, 0.7484], ["Tl", "2a", 0, 0, 0], ["Pb", "2d", 0.5, 0, 0.5], ["Cl", "4e", 0.119, 0.191, 0.4372], ["Cl", "4e", 0.2542, 0.6926, 0.4363], ["Cl", "4e", 0.377, 0.0435, 0.2486]], "relaxed_in": "r²SCAN+rVV10", "before_relaxation": {"source": "a calculated one from the Alexandria database", "space_group": "P2_1/c", "cell": {"a": 7.505, "b": 7.942, "c": 13.148, "beta": 124.45}, "sites": [["K", "4e", 0.2215, 0.0757, 0.7491], ["Tl", "2a", 0, 0, 0], ["Pb", "2d", 0.5, 0, 0.5], ["Cl", "4e", 0.1332, 0.1975, 0.4373], ["Cl", "4e", 0.2433, 0.7011, 0.4367], ["Cl", "4e", 0.3721, 0.0429, 0.251]]}}, "notes_on_the_results": {"notes": ["Through its 6 Cl, Tl shares corners with 6 Pb. Through its 6 Cl, Pb shares corners with 6 Tl. That count leaves out K.", "It has no gap, as the valence and conduction bands overlap, by at least 0.07 eV.", "With spin–orbit coupling it has no gap, as the valence and conduction bands overlap by at least 0.06 eV. Without it there is none, as they overlap by at least 0.07 eV. The two overlaps come from different k-points, so a change in them needn't all be the coupling's.", "No value is given for the states at the Fermi level or the Sommerfeld coefficient, since the states vary too steeply with energy there for an average to describe them."]}, "run_times": {"relaxation_and_ground_state": ["The learned potential PET-MAD, first guess at the structure, which DFT may not use (20 atoms): 9 s on 4 vCPUs (Intel Xeon).", "r²SCAN+rVV10 single point, 13 runs: from 7 s (20 atoms, 36 k-points, light settings) to 71 s (40 atoms, 80 k-points, spin-polarised) on 16 vCPUs (Intel Xeon), summing to 6.4 min.", "r²SCAN+rVV10 relaxation (20 atoms, 72 k-points, spin-polarised, 5 steps): 85 s on 16 vCPUs (Intel Xeon).", "r²SCAN+rVV10 single point with band energies, 3 runs (40 atoms, 80 k-points, spin-polarised): from 59 s (bands at 10 k-points) to 7.1 min (bands at 92 k-points) on 16 vCPUs (Intel Xeon), summing to 9.6 min.", "r²SCAN+rVV10 single point with density of states (40 atoms, 16 k-points, 128-point k-mesh for the density of states, spin-polarised): 2.3 min on 16 vCPUs (Intel Xeon).", "r²SCAN+rVV10+SOC single point with density of states (40 atoms, 16 k-points, 128-point k-mesh for the density of states): 41 min on 16 vCPUs (Intel Xeon).", "r²SCAN+rVV10+SOC single point with band energies (40 atoms, 16 k-points, bands at 16 k-points): 4.3 min on 16 vCPUs (Intel Xeon).", "Together these used 17 vCPU-hours."]}}